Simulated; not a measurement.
{"formula": "Li2CdPb", "space_group": "Fm-3m", "property": "optical response and colour of a metal", "method": {"name": "r²SCAN", "program": "dft", "known_error": "In our tests on 21 metals, its reflectance near 633 nm missed the measured one by 4 percentage points in the median, but by 19 to 28 in copper, TiN and AuAl₂, and in an earlier test by 38 in VN."}, "notes": ["The spectrum is that of independent particles, without local fields or spin–orbit coupling. The free electrons' damping isn't calculated, but taken as 0.1 eV. The transitions between bands are smeared by 0.1 eV, and their lifetimes, which would smooth peaks and dips, are left out.", "A reflectance is a flat surface's at normal incidence, and the colour is that of its mirror reflection in daylight. They and ε are means over polarisations. The film is free-standing and has that mean ε, and the sunlight is AM1.5G. The sphere is far smaller than the wavelength, and a value for a range is a mean over photon energy.", "The lowest plasmon is taken as the first energy at which ε₁ rises through zero with an ε₂ under 2, or under 5 if that zero is sharp. The strongest peak of energy loss can lie far higher. Over 8 eV ε₁ often grazes zero, so the plasmon can be many eV wide, and another zero could have counted. Its energy hasn't been tested against measurement."], "values": {"unscreened_plasma_energy_of_free_electrons_eV": 6.92, "lowest_plasmon_eV": 10.71, "interband_onset_eV": null, "reflectance_percent": {"450 nm": 80, "550 nm": 81, "633 nm": 80, "650 nm": 79}, "permittivity_at_633_nm": {"ε1": -30, "ε2": 29}, "interband_ε2": {"0.5 eV": 29, "0.75 eV": 3.8, "1 eV": 2.7, "1.25 eV": 19, "1.5 eV": 37, "2 eV": 26, "3 eV": 5.5, "5 eV": 3.4}, "plasmonic_quality_−ε1/ε2_at_633_nm": 1.0, "colour_CIELAB": {"L*": 92, "a*": -1, "b*": 0, "C*": 1}, "sunlight_absorbed_by_an_opaque_piece_percent": 25, "daylight_through_a_10_nm_film_percent": 16, "absorption_of_a_small_sphere_in_water_um2_per_um3": {"400 to 700 nm": 9.1, "700 to 1350 nm": 4.2}, "mean_interband_ε2_from_800_to_2500_nm": 14}, "structure": {"cell": {"a": 6.798}, "sites": [["Li", "8c", 0.25, 0.25, 0.25], ["Cd", "4a", 0, 0, 0], ["Pb", "4b", 0.5, 0.5, 0.5]], "relaxed_in": "r²SCAN", "starting_structure": "a calculated one from the Materials Project"}, "ground_state": {"method": "r²SCAN", "program": "dft", "energy_above_hull_meV_per_atom": 11, "magnetic_order": "none"}, "notes_on_the_results": {"notes": ["The mean ε₁ first rises through zero at 1.16 eV, but with an ε₂ of 17 that is too damped to count as a plasmon. The lowest zero that is sharp, or has little loss, is the plasmon at 10.71 eV.", "Up to 8 eV, the mean ε₂ of the transitions between bands has local peaks of 71 at 1.7 eV and 4.8 at 4.5 eV. It is already over 1 at 0.3 eV, the lowest energy that is looked at, so no onset is given. A clear window, in which it stays under 1 just above the plasmon, is looked for only where the plasmon lies under 5 eV.", "Between 0.5 and 5 eV, a small sphere of it in water absorbs with its most prominent peak at 1.10 eV, where its cross-section for each volume is 9.6 μm² per μm³ and ε is −5.7 + 12i. By 5 eV that cross-section has risen further, to 146. The sphere's plasmon needs ε₁ near −3.5 and a small ε₂.", "The remaining notes are on the crystal's structure and ground state.", "Spin–orbit coupling takes the ground state's density of states at the Fermi level from 0.30 to 0.24 per eV per atom."]}, "run_times": {"this_property": ["r²SCAN single point with independent-particle optics (4 atoms, 9×9×9 k-mesh, 24 empty bands): 29 s on 4 vCPUs (AMD EPYC)."]}}